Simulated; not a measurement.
{"formula": "Ba2CaAmO6", "space_group": "P2_1/c", "property": "orbital make-up of the electronic states", "method": {"name": "r²SCAN, with Löwdin's projections of the states", "program": "our DFT code", "known_error": "In our tests on 61 crystals, our DFT code and VASP agreed within 0.05 eV on a centre and 1 point on a share nine times in ten, but another choice of orbitals often changes a share by 10 to 60% of itself, and typically moves a centre by 0.1 eV, or by 0.3 for an early metal's d and 0.7 for a metal's p."}, "notes": ["Our DFT code projects the states on free atoms' orbitals, made orthogonal by Löwdin's method, and our own script averages over energy, so counts and shares are approximate.", "A shell's centre is the mean energy of the middle 80% of its filled states, over all its element's atoms, and its marks are the means around their 10% and 90% points. Its count includes its share of the bonds, so a formally empty shell has one too.", "What a shell has below the lowest energy that is counted, as in the 2s bands of N, O and F, is left out, so its count can be short.", "Energies are from the valence-band top, and states are counted down to −12 eV, or −17 for Ba 5p. A shell may have gaps between its marks, so its centre is a mean and needn't be a level. Weight in a distant band can pull a mark far out, and the centre too.", "In reality the 5f states of Am are much changed by spin–orbit coupling and by correlation, which are left out, so their figures are only a rough guide.", "The shares of the highest filled and the lowest empty state are means over any states that are degenerate with them. Those within 0.3 eV can differ, since a flatter band nearby can outweigh that state.", "The rest of the states lies in shells that aren't named, such as most elements' outer s, or in no orbital, as between the atoms. Most metals' empty p shells aren't projected on, so their neighbours' counts and shares take in part of that weight.", "The empty d shells of Ba and Ca are projected on for the shares, and not for the counts.", "The d shells of Ba, Ca and Am are wide enough to take in part of the neighbours' states, so their weight in the filled states can be too high.", "These states are calculated without spin–orbit coupling, which would split Ba 5p.", "The remaining notes are on the crystal's structure and ground state.", "Nearly all the compounds of Am from which the hull is built are copies of like elements' compounds, so a missing competing phase is likelier than usual.", "A partly filled 5f shell has several states in r²SCAN, and a calculation can end in one that is up to 0.1 eV per atom above the lowest, with another gap and another ranking of the magnetic orders. In our tests against measurement, r²SCAN bound trivalent americium too weakly, by about 0.8 eV for each Am atom, and tetravalent by 0.4. So it can make americium divalent where it really isn't.", "r²SCAN puts the filled 5f levels of americium too high and the empty ones too low, so the real gap may be much wider than r²SCAN's, as it was by 1.5 to 2 eV in our tests of three dioxides.", "r²SCAN can choose the wrong magnetic order, or give one to a crystal that really has none."], "caution": "The crystal's structure or ground state is in some doubt; see the notes after the results.", "values": {"filled_shells": {"Ba 5p": {"electrons_per_atom": 5.9, "centre_eV": -11.23, "lower_mark_eV": -11.4, "upper_mark_eV": -10.5}, "Am 6d": {"electrons_per_atom": 1.7, "centre_eV": -3.27, "lower_mark_eV": -6.7, "upper_mark_eV": -2.8}, "Am 5f": {"electrons_per_atom": 5.8, "centre_eV": -1.8, "lower_mark_eV": -2.9, "upper_mark_eV": -0.1}, "O 2p": {"electrons_per_atom": 4.9, "centre_eV": -2.23, "lower_mark_eV": -3.5, "upper_mark_eV": -1.0}}, "shares_within_0.3_eV_of_the_valence_band_top_percent": {"Am 5f": 56, "O 2p": 37, "Ba 5d": 4, "Ca 3d": 1, "the rest": 2}, "shares_within_0.3_eV_of_the_conduction_band_bottom_percent": {"Am 5f": 69, "O 2p": 26, "Ba 5d": 2, "Ca 3d": 1, "the rest": 2}, "shares_of_the_highest_filled_state_percent": {"Am 5f": 52, "O 2p": 45, "Ba 5d": 1, "the rest": 2}, "shares_of_the_lowest_empty_state_percent": {"Am 5f": 71, "O 2p": 23, "Ba 5d": 3, "Ca 3d": 2, "the rest": 2}, "other_spins_edge_below_the_valence_band_top_eV": 0.76, "other_spins_edge_above_the_conduction_band_bottom_eV": 1.47, "top_and_bottom_have_opposite_spins": false}, "structure": {"cell": {"a": 6.121, "b": 6.069, "c": 10.572, "beta": 125.16}, "sites": [["Ba", "4e", 0.2519, 0.0171, 0.75], ["Ca", "2a", 0, 0, 0], ["Am", "2d", 0.5, 0, 0.5], ["O", "4e", 0.1987, 0.01, 0.2626], ["O", "4e", 0.277, 0.7128, 0.0325], ["O", "4e", 0.3229, 0.2408, 0.0341]], "relaxed_in": "r²SCAN", "starting_structure": "a guess, made by putting other elements into another crystal's structure, with its cell estimated from like compounds, by learned potentials and a fit to DFT's volumes"}, "ground_state": {"method": "r²SCAN", "program": "our DFT code", "energy_above_hull_meV_per_atom": 0, "magnetic_order": "ferromagnetic", "kind_of_order_is_decided_in_this_method": false}, "notes_on_the_results": {"notes": ["The highest energy at which Ba 5p holds most of the states is −11.01 eV, and the next band begins 6.90 eV above that.", "The remaining notes are on the crystal's structure and ground state.", "The ground state's moments on americium are the spins alone, without the orbital moments that spin–orbit coupling brings. The real moments on americium, and their order, may be quite different, or they may vanish.", "The magnetic order is undecided, since the lowest states are too close to rank with confidence.", "The gap depends on the order: in r²SCAN and on the same k-points, another state, with opposed spins and no net moment, has a gap that is 0.08 eV wider."]}, "run_times": {"this_property": ["Our DFT code, r²SCAN single point with density of states, 2 runs (20 atoms, 100 k-points, 567-point k-mesh for the density of states, spin-polarised): 2.3 to 2.8 min each on 16 vCPUs (Intel Xeon).", "Of these, the runs added for the analysis of the shells (methods run: r²SCAN) used 37 vCPU-minutes.", "Of these, the runs added for the analysis of the band edges (methods run: r²SCAN) used 45 vCPU-minutes.", "A calculation may also rest on runs that weren't added for it."]}}